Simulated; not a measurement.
{"formula": "LiHI3", "space_group": "P-1", "property": "Bader charges", "method": {"name": "r²SCAN+rVV10, with Bader's analysis of the density", "program": "our DFT code", "known_error": "In our tests on over 100 crystals, our DFT code's and VASP's mean charges of an element differed by 0.01 e in the median, and by about 0.3 e at most, in perchlorates, where our DFT code's match a calculation with all the electrons."}, "notes": ["Sites are numbered by element in the order of the structure's list, and are given only where an element's atoms differ by 0.05 e or more.", "A Bader charge is not an oxidation state: in a salt it's usually smaller, and in an alloy it also counts how the atoms share the space.", "Our own script averages the atoms' charges, and gives any maximum of the density on a bond between two like atoms of a non-metal or metalloid to those atoms.", "The values leave out spin–orbit coupling.", "The remaining notes are on the crystal's structure and ground state.", "The gap of a halide in r²SCAN+rVV10 is typically 25 to 35% too narrow, by our tests.", "With spin–orbit coupling a gap in r²SCAN+rVV10 is usually too narrow, so it needn't be nearer the real one than the gap without."], "caution": "The crystal's structure or ground state is in some doubt; see the notes after the results.", "structure": {"cell": {"a": 4.405, "b": 5.608, "c": 12.575, "alpha": 96.59, "beta": 83.86, "gamma": 89.87}, "sites": [["Li", "2i", 0.2742, 0.2404, 0.4571], ["H", "2i", 0.2363, 0.6147, 0.8282], ["I", "2i", 0.1386, 0.8487, 0.7679], ["I", "2i", 0.2702, 0.725, 0.4043], ["I", "2i", 0.5963, 0.692, 0.0662]], "relaxed_in": "r²SCAN+rVV10", "starting_structure": "a calculated one from the Alexandria database"}, "values": {"mean_charges_e": {"Li": 0.9, "H": 0.01, "I": -0.3}, "charges_of_unlike_sites_e": {"I1": -0.01, "I2": -0.88, "I3": -0.02}, "mean_basin_volumes_Å3": {"Li": 4.3, "H": 6.8, "I": 47.4}}, "ground_state": {"method": "r²SCAN+rVV10", "program": "our DFT code", "energy_above_hull_meV_per_atom": 26, "magnetic_order": "none"}, "repeats": [{"of": "Bader's analysis", "report": ["The program critic2 divided VASP's r²SCAN+rVV10 density of our DFT code's structure among the atoms by Bader's method.", "Bader charges, in e, as each element's mean: Li +0.90, H +0.02 and I −0.31.", "Where an element's atoms differ, their charges by site are: I1 −0.02, I2 −0.88 and I3 −0.02."]}], "notes_on_the_results": {"notes": ["The remaining notes are on the crystal's structure and ground state.", "The crystal's relaxation moved far from the starting structure."]}, "run_times": {"this_property": ["Our DFT code, r²SCAN+rVV10 single point with Bader charges (10 atoms, 160 k-points): 22 s on 16 vCPUs (Intel Xeon)."]}}